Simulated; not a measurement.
{"material": "VPd₃ on GaAs(110)", "family": "metallic compounds on III–V and II–VI semiconductors", "design": {"semiconductor": "GaAs", "face": "(110)", "contact": "VPd3"}, "name": "VPd₃ on GaAs(110)", "semiconductor": "GaAs", "semiconductor_face": "(110)", "contact": "VPd3", "contact_structure": "relaxed from COD 2311010", "contact_space_group": "I4/mmm", "spin": "none, so any magnetic order is left out", "terminating_element": null, "segregated_element": null, "method": "Periodic cells of alternating semiconductor and contact, each with two interfaces and its own orientation of the contact, which takes the strain. The learned potential PET-MAD chose each cell's endings and arrangement. Our DFT code then relaxed all but the semiconductor's middle in r²SCAN (PAW, 480 eV). A barrier joins r²SCAN's Fermi level to the bulk's HSE06 band edges through the electrostatic potential in that middle, with spin–orbit coupling in the valence edge. It and the interface energy are means of the cell's two interfaces. The interface energy is against the bulk semiconductor and the strained contact, whose strain energy is the learned potential's, at the chemical potentials given, and against the pure element for any added atoms. A relaxation has settled once its forces are under 0.12 eV/Å and the next step promises under 0.03 eV, or once they are under 0.35 eV/Å and two steps have gained under 0.03 eV.", "check_against_measurements": {"summary": "This method failed its comparison with measurements on such contacts. Against 47 published barriers of cleanly laid contacts on III–V crystals, nearly all pure metals and two on an antimony-covered face, it was 0.30 eV off (root mean square), and 0.19 eV too low on average. The difference between two contacts on one crystal was 0.22 eV off, which is worse than the 0.17 eV of predicting none, though the difference between two semiconductors under one metal did beat that. These compounds, the ordered alloys and interface energies are unchecked. So these values are this method's, and aren't known to be a real contact's.", "properties": {}}, "notes": ["arsenic's chemical potential is against its layers as r²SCAN relaxed them, which lie much further apart than in grey arsenic", "every interface is clean and at 0 K; the search lets the outer 3 to 4 Å of each crystal mix, which for a reactive metal can take up most or all of the contact, as that may be only 11 Å thick", "the search is short and can miss the lowest arrangement, and the barriers have no image lowering or band bending", "the k-mesh is shifted to leave out the zone's centre, so states at a band's very edge aren't sampled; a negative barrier means that the Fermi level lies in the band, and its size is rough", "VASP supplied the band edges' small steps from the k-mesh to the true extrema, and the spin–orbit shift"], "caution": "Some of these results are doubtful; see the notes after them.", "electron_barrier_eV": 0.59, "hole_barrier_eV": 0.63, "hse06_band_gap_eV": 1.23, "interface_energy_J_per_m2": 0.36, "values_are": "means over the cells", "cells_without_a_result": 0, "barrier_standard_error_eV": 0.07, "barrier_standard_error_is": "from the 0.14 eV by which such a contact's cells usually scatter", "chemical_potentials_against_the_elements_eV": {"Ga": -0.45, "As": -0.45, "V": -0.49, "Pd": -0.16}, "cells": [{"contact_face": "(100)", "contact_strains_percent": [3.5, -1.6], "area_angstrom2": 90.9, "formula": "As56Ga57Pd64V19", "electron_barrier_eV": 0.47, "hole_barrier_eV": 0.75, "interface_energy_J_per_m2": 0.29, "rough_electron_barriers_at_the_semiconductors_upper_and_lower_faces_from_the_field_in_its_middle_eV": [0.65, 0.29], "k_mesh": [4, 2, 1], "largest_force_eV_per_angstrom": 0.086, "relaxation_settled": true, "thickest_mixed_layer_angstrom": 2.4, "contact_atoms": 83, "contact_atoms_over_3.6_angstrom_from_the_semiconductors": 37, "structure_from_the_learned_potential": {"lattice_angstrom": [[8.019, 0.0, 0.0], [0.0, 11.341, 0.0], [1.993, 2.791, 41.255]], "species": ["Pd", "Pd", "Pd", "Pd", "V", "V", "Pd", "Pd", "V", "Pd", "Pd", "Pd", "Ga", "Pd", "Pd", "Pd", "Pd", "Pd", "V", "V", "Pd", "Pd", "Pd", "Pd", "As", "As", "Ga", "Ga", "Ga", "As", "As", "Ga", "Pd", "As", "As", "Ga", "Ga", "As", "As", "Ga", "Ga", "Ga", "Ga", "Ga", "Ga", "As", "As", "As", "As", "Ga", "As", "Ga", "As", "Ga", "As", "Ga", "As", "Ga", "As", "Ga", "As", "Ga", "As", "Ga", "As", "Ga", "As", "Ga", "As", "Ga", "As", "Ga", "As", "Ga", "As", "Ga", "As", "Ga", "As", "Ga", "As", "Ga", "As", "Ga", "As", "Ga", "As", "Ga", "As", "Ga", "As", "Ga", "As", "Ga", "As", "Ga", "As", "Ga", "As", "Ga", "As", "Ga", "As", "Ga", "As", "As", "As", "As", "As", "Ga", "Ga", "Ga", "Ga", "Ga", "Ga", "Ga", "As", "As", "As", "As", "Ga", "As", "As", "Ga", "Ga", "Ga", "Ga", "As", "As", "Pd", "Ga", "Ga", "As", "As", "As", "As", "Ga", "Pd", "Pd", "Pd", "Pd", "Pd", "Pd", "Pd", "Pd", "V", "V", "Ga", "Pd", "Pd", "Pd", "Pd", "Pd", "V", "Pd", "Pd", "V", "V", "Pd", "Pd", "V", "V", "V", "Pd", "Pd", "Pd", "Pd", "Pd", "Pd", "Pd", "Pd", "Pd", "V", "V", "V", "Pd", "Pd", "Pd", "Pd", "Pd", "Pd", "Pd", "Pd", "Pd", "V", "V", "V", "Pd", "Pd", "Pd", "Pd", "Pd", "Pd", "Pd", "Pd", "Pd"], "cartesian_positions_angstrom": [[8.029, 7.597, -16.088], [4.016, 7.597, -16.087], [6.024, 5.59, -16.034], [6.023, 9.629, -16.02], [2.014, 5.706, -16.0], [2.013, 9.487, -15.97], [0.102, 11.43, -15.81], [3.924, 11.43, -15.811], [2.014, 1.941, -15.798], [0.115, 3.81, -15.786], [3.91, 3.809, -15.787], [6.024, 1.96, -15.696], [6.022, 7.636, -14.345], [2.013, 7.538, -14.22], [-0.008, 9.353, -14.065], [4.029, 9.354, -14.068], [4.172, 5.896, -14.007], [7.87, 5.898, -14.002], [6.025, 3.913, -13.953], [6.025, 11.29, -13.955], [8.014, 1.94, -13.753], [4.028, 1.942, -13.756], [2.013, 11.305, -13.734], [2.012, 4.048, -13.712], [4.2, 11.02, -12.351], [7.847, 11.02, -12.35], [2.012, 2.052, -12.255], [3.692, 7.65, -12.275], [0.335, 7.651, -12.272], [4.158, 4.221, -12.265], [7.888, 4.223, -12.261], [6.02, 2.067, -12.163], [6.02, 8.771, -12.068], [2.01, 7.121, -10.238], [6.023, 7.135, -10.176], [4.055, 5.577, -10.09], [7.987, 5.575, -10.086], [2.009, 1.446, -9.91], [6.018, 1.46, -9.839], [4.018, 11.402, -9.891], [-0.001, 11.403, -9.89], [2.007, 8.443, -8.081], [6.017, 8.426, -8.067], [2.008, 2.886, -7.962], [6.016, 2.927, -7.927], [4.015, 9.851, -8.033], [8.02, 9.851, -8.033], [3.999, 4.284, -8.02], [0.014, 4.281, -8.018], [0.0, 0.0, -6.015], [6.015, 7.088, -6.015], [0.0, 5.671, -6.015], [6.015, 1.418, -6.015], [4.01, 0.0, -6.015], [2.005, 7.088, -6.015], [4.01, 5.671, -6.015], [2.005, 1.418, -6.015], [2.005, 2.835, -4.01], [0.0, 9.924, -4.01], [2.005, 8.506, -4.01], [0.0, 4.253, -4.01], [6.015, 2.835, -4.01], [4.01, 9.924, -4.01], [6.015, 8.506, -4.01], [4.01, 4.253, -4.01], [4.01, 5.671, -2.005], [2.005, 1.418, -2.005], [4.01, 11.341, -2.005], [2.005, 7.088, -2.005], [8.019, 5.671, -2.005], [6.015, 1.418, -2.005], [8.019, 11.341, -2.005], [6.015, 7.088, -2.005], [6.015, 8.506, 0.0], [4.01, 4.253, 0.0], [6.015, 2.835, 0.0], [4.01, 9.924, 0.0], [2.005, 8.506, 0.0], [0.0, 4.253, 0.0], [2.005, 2.835, 0.0], [0.0, 9.924, 0.0], [0.0, 0.0, 2.005], [6.015, 7.088, 2.005], [0.0, 5.671, 2.005], [6.015, 1.418, 2.005], [4.01, 0.0, 2.005], [2.005, 7.088, 2.005], [4.01, 5.671, 2.005], [2.005, 1.418, 2.005], [2.005, 2.835, 4.01], [0.0, 9.924, 4.01], [2.005, 8.506, 4.01], [0.0, 4.253, 4.01], [6.015, 2.835, 4.01], [4.01, 9.924, 4.01], [6.015, 8.506, 4.01], [4.01, 4.253, 4.01], [4.01, 5.671, 6.015], [2.005, 1.418, 6.015], [4.01, 0.0, 6.015], [2.005, 7.088, 6.015], [0.0, 5.671, 6.015], [6.015, 1.418, 6.015], [0.0, 0.0, 6.015], [6.015, 7.088, 6.015], [-0.001, 4.234, 8.008], [8.017, 9.927, 8.015], [4.008, 4.251, 8.019], [4.007, 9.942, 8.06], [6.006, 8.541, 7.994], [2.007, 8.541, 7.994], [2.014, 2.804, 8.04], [6.004, 2.804, 8.04], [8.014, 5.8, 9.884], [4.005, 5.793, 9.928], [-0.003, 11.215, 10.107], [6.013, 7.172, 10.022], [1.997, 7.172, 10.022], [1.999, 1.299, 10.016], [6.014, 1.3, 10.018], [4.007, 11.238, 10.184], [0.0, 4.273, 11.76], [4.009, 4.259, 11.811], [1.999, 2.877, 11.827], [6.019, 2.879, 11.828], [6.04, 8.551, 12.074], [1.973, 8.551, 12.072], [-0.004, 10.026, 12.262], [4.007, 9.902, 12.342], [-0.001, 0.538, 13.968], [-0.001, 4.887, 14.065], [4.008, 4.833, 14.132], [6.196, 7.086, 14.198], [1.818, 7.088, 14.196], [1.835, 2.356, 14.252], [6.18, 2.357, 14.254], [4.008, 10.294, 14.96], [4.005, 6.837, 15.562], [1.982, 4.73, 15.601], [6.033, 4.733, 15.601], [4.008, 2.736, 15.599], [2.242, 0.545, 15.819], [5.775, 0.544, 15.818], [5.934, 8.868, 15.854], [2.081, 8.869, 15.853], [-0.0, 6.786, 15.837], [-0.001, 2.707, 15.838], [0.0, 10.383, 15.922], [-0.002, 4.755, 17.536], [2.081, 6.661, 17.592], [5.929, 6.661, 17.592], [2.062, 2.794, 17.591], [5.949, 2.794, 17.591], [4.01, 4.724, 17.614], [8.017, 0.956, 17.724], [-0.003, 8.503, 17.776], [4.007, 8.561, 17.812], [4.008, 0.895, 17.823], [5.932, 10.405, 17.948], [2.078, 10.404, 17.949], [-0.003, 6.6, 19.558], [-0.004, 10.401, 19.707], [-0.002, 2.859, 19.558], [4.007, 6.574, 19.546], [4.006, 10.408, 19.819], [4.007, 2.884, 19.535], [6.046, 4.727, 19.491], [6.01, 8.439, 19.677], [6.03, 1.026, 19.675], [1.964, 4.728, 19.492], [1.999, 8.438, 19.678], [1.981, 1.027, 19.675], [4.006, 8.411, 21.541], [4.007, 1.044, 21.54], [4.007, 4.731, 21.509], [-0.003, 8.414, 21.564], [-0.003, 1.055, 21.575], [-0.003, 4.723, 21.466], [2.033, 6.527, 21.515], [1.911, 10.403, 21.554], [2.043, 2.933, 21.521], [5.978, 6.527, 21.515], [6.098, 10.404, 21.555], [5.968, 2.934, 21.521], [-0.003, 10.391, 23.388], [-0.003, 2.893, 23.448], [-0.004, 6.572, 23.448], [4.006, 10.403, 23.323], [4.006, 2.965, 23.473], [4.007, 6.492, 23.464], [5.955, 8.417, 23.406], [5.958, 1.038, 23.414], [6.11, 4.738, 23.519], [2.054, 8.416, 23.407], [2.051, 1.038, 23.415], [1.9, 4.738, 23.52]]}, "structure_relaxed_in_r2scan": {"lattice_angstrom": [[8.019, 0.0, 0.0], [0.0, 11.341, 0.0], [1.996, 2.782, 41.229]], "species": ["Pd", "Pd", "Pd", "Pd", "V", "V", "Pd", "Pd", "V", "Pd", "Pd", "Pd", "Ga", "Pd", "Pd", "Pd", "Pd", "Pd", "V", "V", "Pd", "Pd", "Pd", "Pd", "As", "As", "Ga", "Ga", "Ga", "As", "As", "Ga", "Pd", "As", "As", "Ga", "Ga", "As", "As", "Ga", "Ga", "Ga", "Ga", "Ga", "Ga", "As", "As", "As", "As", "Ga", "As", "Ga", "As", "Ga", "As", "Ga", "As", "Ga", "As", "Ga", "As", "Ga", "As", "Ga", "As", "Ga", "As", "Ga", "As", "Ga", "As", "Ga", "As", "Ga", "As", "Ga", "As", "Ga", "As", "Ga", "As", "Ga", "As", "Ga", "As", "Ga", "As", "Ga", "As", "Ga", "As", "Ga", "As", "Ga", "As", "Ga", "As", "Ga", "As", "Ga", "As", "Ga", "As", "Ga", "As", "As", "As", "As", "As", "Ga", "Ga", "Ga", "Ga", "Ga", "Ga", "Ga", "As", "As", "As", "As", "Ga", "As", "As", "Ga", "Ga", "Ga", "Ga", "As", "As", "Pd", "Ga", "Ga", "As", "As", "As", "As", "Ga", "Pd", "Pd", "Pd", "Pd", "Pd", "Pd", "Pd", "Pd", "V", "V", "Ga", "Pd", "Pd", "Pd", "Pd", "Pd", "V", "Pd", "Pd", "V", "V", "Pd", "Pd", "V", "V", "V", "Pd", "Pd", "Pd", "Pd", "Pd", "Pd", "Pd", "Pd", "Pd", "V", "V", "V", "Pd", "Pd", "Pd", "Pd", "Pd", "Pd", "Pd", "Pd", "Pd", "V", "V", "V", "Pd", "Pd", "Pd", "Pd", "Pd", "Pd", "Pd", "Pd", "Pd"], "cartesian_positions_angstrom": [[8.051, 7.608, -16.078], [3.985, 7.608, -16.078], [6.018, 5.603, -16.036], [6.018, 9.639, -16.042], [2.009, 5.713, -16.003], [2.008, 9.499, -15.99], [0.104, 11.441, -15.807], [3.912, 11.441, -15.807], [2.008, 1.948, -15.819], [0.104, 3.81, -15.775], [3.913, 3.81, -15.776], [6.018, 1.967, -15.689], [6.018, 7.627, -14.407], [2.009, 7.575, -14.2], [-0.034, 9.379, -14.062], [4.051, 9.38, -14.062], [4.15, 5.904, -13.991], [7.886, 5.905, -13.99], [6.018, 3.943, -13.992], [6.018, 11.316, -14.018], [7.996, 1.948, -13.738], [4.038, 1.948, -13.738], [2.008, 11.304, -13.751], [2.008, 4.068, -13.748], [4.193, 11.051, -12.37], [7.84, 11.049, -12.369], [2.007, 2.09, -12.256], [3.674, 7.684, -12.302], [0.346, 7.686, -12.3], [4.129, 4.238, -12.248], [7.906, 4.24, -12.247], [6.017, 2.164, -12.155], [6.018, 8.681, -12.04], [2.005, 7.095, -10.22], [6.016, 7.105, -10.143], [4.048, 5.561, -10.089], [7.984, 5.56, -10.087], [2.006, 1.443, -9.91], [6.015, 1.464, -9.845], [4.018, 11.397, -9.907], [-0.006, 11.397, -9.906], [2.005, 8.44, -8.089], [6.015, 8.432, -8.068], [2.005, 2.882, -7.965], [6.014, 2.923, -7.933], [4.012, 9.858, -8.028], [8.017, 9.858, -8.028], [3.998, 4.279, -8.005], [0.012, 4.278, -8.004], [0.0, 0.0, -6.015], [6.015, 7.088, -6.015], [0.0, 5.671, -6.015], [6.015, 1.418, -6.015], [4.01, 0.0, -6.015], [2.005, 7.088, -6.015], [4.01, 5.671, -6.015], [2.005, 1.418, -6.015], [2.005, 2.835, -4.01], [0.0, 9.924, -4.01], [2.005, 8.506, -4.01], [0.0, 4.253, -4.01], [6.015, 2.835, -4.01], [4.01, 9.924, -4.01], [6.015, 8.506, -4.01], [4.01, 4.253, -4.01], [4.01, 5.671, -2.005], [2.005, 1.418, -2.005], [4.01, 11.341, -2.005], [2.005, 7.088, -2.005], [8.019, 5.671, -2.005], [6.015, 1.418, -2.005], [8.019, 11.341, -2.005], [6.015, 7.088, -2.005], [6.015, 8.506, 0.0], [4.01, 4.253, 0.0], [6.015, 2.835, 0.0], [4.01, 9.924, 0.0], [2.005, 8.506, 0.0], [0.0, 4.253, 0.0], [2.005, 2.835, 0.0], [0.0, 9.924, 0.0], [0.0, 0.0, 2.005], [6.015, 7.088, 2.005], [0.0, 5.671, 2.005], [6.015, 1.418, 2.005], [4.01, 0.0, 2.005], [2.005, 7.088, 2.005], [4.01, 5.671, 2.005], [2.005, 1.418, 2.005], [2.005, 2.835, 4.01], [0.0, 9.924, 4.01], [2.005, 8.506, 4.01], [0.0, 4.253, 4.01], [6.015, 2.835, 4.01], [4.01, 9.924, 4.01], [6.015, 8.506, 4.01], [4.01, 4.253, 4.01], [4.01, 5.671, 6.015], [2.005, 1.418, 6.015], [4.01, 0.0, 6.015], [2.005, 7.088, 6.015], [0.0, 5.671, 6.015], [6.015, 1.418, 6.015], [0.0, 0.0, 6.015], [6.015, 7.088, 6.015], [-0.001, 4.236, 8.007], [8.018, 9.93, 8.011], [4.008, 4.251, 8.018], [4.008, 9.948, 8.049], [6.005, 8.544, 7.997], [2.01, 8.544, 7.997], [2.012, 2.804, 8.048], [6.005, 2.804, 8.048], [8.016, 5.802, 9.897], [4.007, 5.799, 9.932], [-0.003, 11.209, 10.122], [6.015, 7.181, 10.022], [1.999, 7.181, 10.023], [2.002, 1.295, 10.02], [6.012, 1.295, 10.02], [4.007, 11.22, 10.196], [-0.003, 4.275, 11.76], [4.007, 4.262, 11.802], [1.997, 2.88, 11.834], [6.017, 2.881, 11.834], [6.033, 8.564, 12.084], [1.979, 8.564, 12.084], [-0.004, 10.03, 12.278], [4.006, 9.922, 12.35], [-0.004, 0.536, 13.97], [-0.005, 4.918, 14.066], [4.005, 4.862, 14.126], [6.174, 7.075, 14.187], [1.836, 7.076, 14.187], [1.833, 2.38, 14.261], [6.177, 2.381, 14.262], [4.005, 10.316, 15.05], [4.005, 6.85, 15.605], [1.983, 4.731, 15.567], [6.027, 4.731, 15.568], [4.005, 2.727, 15.626], [2.204, 0.569, 15.828], [5.806, 0.569, 15.827], [5.942, 8.848, 15.848], [2.07, 8.848, 15.848], [-0.005, 6.811, 15.861], [-0.005, 2.684, 15.876], [-0.004, 10.373, 15.941], [-0.005, 4.761, 17.512], [2.065, 6.651, 17.581], [5.945, 6.651, 17.582], [2.048, 2.796, 17.586], [5.961, 2.796, 17.586], [4.005, 4.722, 17.618], [8.014, 0.922, 17.766], [-0.005, 8.534, 17.8], [4.005, 8.6, 17.788], [4.005, 0.863, 17.79], [5.897, 10.404, 17.927], [2.111, 10.404, 17.928], [-0.005, 6.613, 19.553], [-0.005, 10.398, 19.702], [-0.005, 2.842, 19.554], [4.004, 6.551, 19.513], [4.005, 10.409, 19.848], [4.004, 2.897, 19.501], [6.06, 4.726, 19.475], [5.977, 8.434, 19.669], [6.001, 1.026, 19.668], [1.949, 4.726, 19.475], [2.032, 8.434, 19.67], [2.008, 1.026, 19.668], [4.004, 8.381, 21.519], [4.005, 1.07, 21.523], [4.004, 4.732, 21.456], [-0.006, 8.384, 21.545], [-0.005, 1.078, 21.556], [-0.006, 4.718, 21.445], [2.047, 6.513, 21.497], [1.882, 10.4, 21.548], [2.058, 2.942, 21.503], [5.961, 6.514, 21.497], [6.127, 10.401, 21.548], [5.95, 2.941, 21.503], [-0.006, 10.371, 23.364], [-0.006, 2.883, 23.404], [-0.006, 6.582, 23.408], [4.004, 10.403, 23.28], [4.004, 2.987, 23.463], [4.004, 6.472, 23.464], [5.94, 8.407, 23.391], [5.943, 1.045, 23.396], [6.136, 4.737, 23.503], [2.068, 8.407, 23.391], [2.066, 1.045, 23.395], [1.872, 4.737, 23.503]]}}, {"contact_face": "(001)", "contact_strains_percent": [4.4, -1.6], "area_angstrom2": 90.9, "formula": "As60Ga60Pd69V18", "electron_barrier_eV": 0.58, "hole_barrier_eV": 0.65, "interface_energy_J_per_m2": 0.47, "rough_electron_barriers_at_the_semiconductors_upper_and_lower_faces_from_the_field_in_its_middle_eV": [0.7, 0.45], "k_mesh": [4, 2, 1], "largest_force_eV_per_angstrom": 0.074, "relaxation_settled": true, "thickest_mixed_layer_angstrom": 2.3, "contact_atoms": 87, "contact_atoms_over_3.6_angstrom_from_the_semiconductors": 48, "structure_from_the_learned_potential": {"lattice_angstrom": [[8.019, 0.0, 0.0], [0.0, 11.341, 0.0], [1.811, 1.769, 43.624]], "species": ["V", "V", "Pd", "Pd", "V", "V", "Pd", "Pd", "V", "V", "Pd", "Pd", "Pd", "Pd", "Pd", "Pd", "Pd", "Pd", "Pd", "Pd", "Pd", "Pd", "Pd", "Pd", "As", "As", "Ga", "Ga", "Pd", "Pd", "As", "As", "Ga", "Ga", "Ga", "Ga", "As", "As", "Ga", "Ga", "As", "As", "As", "As", "As", "As", "Ga", "Ga", "Ga", "Ga", "Ga", "Ga", "Ga", "Ga", "As", "As", "As", "As", "Ga", "As", "Ga", "As", "Ga", "As", "Ga", "As", "Ga", "As", "Ga", "As", "Ga", "As", "Ga", "As", "Ga", "As", "Ga", "As", "Ga", "As", "Ga", "As", "Ga", "As", "Ga", "As", "Ga", "As", "Ga", "As", "Ga", "As", "Ga", "As", "Ga", "As", "Ga", "As", "Ga", "As", "Ga", "As", "Ga", "As", "Ga", "As", "Ga", "As", "Ga", "As", "Ga", "As", "Ga", "As", "As", "As", "As", "As", "Ga", "Ga", "Ga", "Ga", "Ga", "Ga", "Ga", "Ga", "As", "As", "As", "As", "Ga", "As", "Ga", "Ga", "As", "Ga", "As", "As", "Pd", "Pd", "Pd", "As", "As", "As", "As", "Ga", "Ga", "Ga", "Pd", "Pd", "Pd", "Pd", "Pd", "Pd", "Pd", "Ga", "Pd", "Pd", "Pd", "Pd", "Pd", "Pd", "Pd", "V", "Pd", "V", "Pd", "V", "V", "V", "V", "Pd", "Pd", "Pd", "Pd", "Pd", "Pd", "Pd", "Pd", "Pd", "Pd", "Pd", "Pd", "V", "V", "V", "V", "V", "V", "Pd", "Pd", "Pd", "Pd", "Pd", "Pd", "Pd", "Pd", "Pd", "Pd", "Pd", "Pd", "Pd", "Pd", "Pd", "Pd", "Pd", "Pd"], "cartesian_positions_angstrom": [[0.735, 7.566, -18.123], [4.748, 7.565, -18.123], [2.758, 5.614, -18.082], [6.765, 5.621, -18.085], [0.714, 11.344, -18.079], [4.722, 11.344, -18.077], [6.756, 9.556, -18.06], [2.746, 9.562, -18.057], [4.719, 3.788, -18.062], [0.71, 3.787, -18.06], [6.731, 1.915, -17.948], [2.709, 1.913, -17.951], [2.704, 7.574, -16.309], [6.714, 7.573, -16.305], [0.726, 9.439, -16.287], [4.737, 9.435, -16.287], [4.768, 5.693, -16.274], [0.758, 5.696, -16.276], [4.713, 1.953, -16.006], [2.762, 3.879, -16.023], [6.777, 3.881, -16.026], [0.702, 1.942, -15.984], [6.711, 11.371, -15.998], [2.713, 11.372, -15.997], [6.642, 2.028, -14.44], [2.642, 2.026, -14.436], [0.684, 11.002, -14.313], [4.695, 10.994, -14.308], [6.696, 9.31, -14.203], [2.681, 9.31, -14.204], [1.718, 6.909, -14.028], [5.728, 6.908, -14.027], [7.629, 5.404, -14.082], [3.618, 5.403, -14.082], [6.133, 2.782, -12.034], [2.125, 2.781, -12.033], [7.971, 10.014, -12.042], [3.96, 10.011, -12.04], [5.871, 8.506, -11.976], [1.86, 8.506, -11.975], [0.102, 4.179, -12.019], [4.112, 4.181, -12.018], [6.066, 7.065, -10.032], [2.056, 7.065, -10.032], [1.963, 1.398, -10.028], [5.972, 1.398, -10.029], [0.057, 5.644, -10.038], [4.067, 5.645, -10.037], [3.953, 11.352, -9.98], [7.962, 11.352, -9.98], [2.0, 2.843, -8.016], [6.009, 2.842, -8.016], [6.028, 8.492, -8.021], [2.018, 8.492, -8.021], [8.018, 4.254, -8.026], [4.008, 4.254, -8.026], [4.018, 9.904, -8.016], [0.008, 9.904, -8.016], [0.0, 0.0, -6.015], [6.015, 7.088, -6.015], [0.0, 5.671, -6.015], [6.015, 1.418, -6.015], [4.01, 0.0, -6.015], [2.005, 7.088, -6.015], [4.01, 5.671, -6.015], [2.005, 1.418, -6.015], [2.005, 2.835, -4.01], [0.0, 9.924, -4.01], [2.005, 8.506, -4.01], [0.0, 4.253, -4.01], [6.015, 2.835, -4.01], [4.01, 9.924, -4.01], [6.015, 8.506, -4.01], [4.01, 4.253, -4.01], [4.01, 5.671, -2.005], [2.005, 1.418, -2.005], [4.01, 11.341, -2.005], [2.005, 7.088, -2.005], [8.019, 5.671, -2.005], [6.015, 1.418, -2.005], [8.019, 11.341, -2.005], [6.015, 7.088, -2.005], [6.015, 8.506, 0.0], [4.01, 4.253, 0.0], [6.015, 2.835, 0.0], [4.01, 9.924, 0.0], [2.005, 8.506, 0.0], [0.0, 4.253, 0.0], [2.005, 2.835, 0.0], [0.0, 9.924, 0.0], [0.0, 0.0, 2.005], [6.015, 7.088, 2.005], [0.0, 5.671, 2.005], [6.015, 1.418, 2.005], [4.01, 0.0, 2.005], [2.005, 7.088, 2.005], [4.01, 5.671, 2.005], [2.005, 1.418, 2.005], [2.005, 2.835, 4.01], [0.0, 9.924, 4.01], [2.005, 8.506, 4.01], [0.0, 4.253, 4.01], [6.015, 2.835, 4.01], [4.01, 9.924, 4.01], [6.015, 8.506, 4.01], [4.01, 4.253, 4.01], [4.01, 5.671, 6.015], [2.005, 1.418, 6.015], [4.01, 0.0, 6.015], [2.005, 7.088, 6.015], [0.0, 5.671, 6.015], [6.015, 1.418, 6.015], [0.0, 0.0, 6.015], [6.015, 7.088, 6.015], [4.007, 9.914, 8.019], [8.014, 9.923, 8.023], [4.01, 4.257, 8.021], [-0.001, 4.264, 8.039], [2.001, 2.845, 8.012], [6.008, 2.84, 8.02], [6.017, 8.5, 8.023], [2.001, 8.506, 8.024], [3.974, 11.351, 10.0], [0.053, 5.735, 10.015], [7.979, 11.315, 10.045], [4.045, 5.617, 10.064], [1.968, 1.393, 9.99], [5.976, 1.402, 10.014], [6.025, 7.081, 10.042], [2.072, 7.095, 10.05], [2.137, 2.845, 11.929], [8.018, 4.207, 12.002], [6.009, 8.575, 11.979], [5.982, 2.844, 11.987], [3.988, 9.993, 12.052], [1.951, 8.54, 12.027], [8.005, 9.994, 12.114], [4.031, 4.365, 12.165], [6.973, 5.912, 13.718], [3.276, 5.92, 13.978], [0.389, 11.367, 14.044], [6.42, 1.613, 14.119], [5.093, 7.579, 14.139], [1.036, 7.262, 14.148], [2.365, 1.678, 14.173], [4.447, 11.074, 14.25], [0.519, 3.883, 14.442], [0.551, 9.404, 15.811], [4.508, 1.79, 15.846], [2.575, 3.755, 15.906], [4.58, 9.266, 15.962], [6.513, 3.768, 15.966], [2.502, 11.07, 15.961], [6.675, 7.543, 16.027], [0.506, 1.79, 16.031], [4.583, 5.453, 16.034], [6.542, 11.107, 16.05], [0.608, 5.674, 16.113], [2.566, 7.525, 16.11], [4.61, 7.293, 17.856], [4.5, 11.248, 17.832], [4.518, 3.676, 17.847], [0.545, 11.097, 17.858], [2.524, 1.787, 17.89], [0.541, 3.687, 17.873], [6.502, 1.792, 17.897], [0.551, 7.682, 17.915], [6.475, 9.339, 17.99], [6.654, 5.578, 17.997], [2.462, 5.576, 18.006], [2.614, 9.365, 18.012], [6.553, 3.667, 19.757], [6.53, 11.248, 19.765], [6.556, 7.456, 19.82], [2.531, 3.662, 19.767], [2.548, 11.254, 19.79], [2.56, 7.456, 19.806], [0.543, 5.59, 19.832], [0.528, 1.762, 19.8], [0.539, 9.378, 19.961], [4.549, 5.537, 19.883], [4.54, 1.79, 19.833], [4.55, 9.331, 19.814], [4.55, 7.441, 21.757], [4.54, 3.671, 21.732], [4.545, 11.254, 21.746], [0.543, 7.45, 21.767], [0.53, 3.661, 21.732], [0.53, 11.273, 21.746], [6.567, 5.528, 21.737], [6.555, 1.805, 21.726], [6.522, 9.367, 21.75], [2.532, 5.534, 21.736], [2.528, 1.808, 21.733], [2.582, 9.358, 21.749], [4.548, 5.524, 23.614], [4.544, 1.821, 23.613], [4.555, 9.353, 23.641], [0.537, 5.52, 23.622], [0.533, 1.83, 23.624], [0.545, 9.354, 23.618], [6.562, 7.436, 23.658], [6.542, 3.668, 23.731], [6.558, 11.261, 23.675], [2.552, 7.435, 23.663], [2.535, 3.67, 23.728], [2.547, 11.26, 23.672]]}, "structure_relaxed_in_r2scan": {"lattice_angstrom": [[8.019, 0.0, 0.0], [0.0, 11.341, 0.0], [1.8, 1.759, 43.618]], "species": ["V", "V", "Pd", "Pd", "V", "V", "Pd", "Pd", "V", "V", "Pd", "Pd", "Pd", "Pd", "Pd", "Pd", "Pd", "Pd", "Pd", "Pd", "Pd", "Pd", "Pd", "Pd", "As", "As", "Ga", "Ga", "Pd", "Pd", "As", "As", "Ga", "Ga", "Ga", "Ga", "As", "As", "Ga", "Ga", "As", "As", "As", "As", "As", "As", "Ga", "Ga", "Ga", "Ga", "Ga", "Ga", "Ga", "Ga", "As", "As", "As", "As", "Ga", "As", "Ga", "As", "Ga", "As", "Ga", "As", "Ga", "As", "Ga", "As", "Ga", "As", "Ga", "As", "Ga", "As", "Ga", "As", "Ga", "As", "Ga", "As", "Ga", "As", "Ga", "As", "Ga", "As", "Ga", "As", "Ga", "As", "Ga", "As", "Ga", "As", "Ga", "As", "Ga", "As", "Ga", "As", "Ga", "As", "Ga", "As", "Ga", "As", "Ga", "As", "Ga", "As", "Ga", "As", "As", "As", "As", "As", "Ga", "Ga", "Ga", "Ga", "Ga", "Ga", "Ga", "Ga", "As", "As", "As", "As", "Ga", "As", "Ga", "Ga", "As", "Ga", "As", "As", "Pd", "Pd", "Pd", "As", "As", "As", "As", "Ga", "Ga", "Ga", "Pd", "Pd", "Pd", "Pd", "Pd", "Pd", "Pd", "Ga", "Pd", "Pd", "Pd", "Pd", "Pd", "Pd", "Pd", "V", "Pd", "V", "Pd", "V", "V", "V", "V", "Pd", "Pd", "Pd", "Pd", "Pd", "Pd", "Pd", "Pd", "Pd", "Pd", "Pd", "Pd", "V", "V", "V", "V", "V", "V", "Pd", "Pd", "Pd", "Pd", "Pd", "Pd", "Pd", "Pd", "Pd", "Pd", "Pd", "Pd", "Pd", "Pd", "Pd", "Pd", "Pd", "Pd"], "cartesian_positions_angstrom": [[0.73, 7.554, -18.121], [4.754, 7.552, -18.121], [2.766, 5.581, -18.079], [6.772, 5.596, -18.084], [0.728, 11.357, -18.09], [4.736, 11.358, -18.088], [6.761, 9.597, -18.044], [2.749, 9.605, -18.042], [4.733, 3.793, -18.076], [0.726, 3.792, -18.072], [6.735, 1.937, -17.948], [2.721, 1.938, -17.954], [2.735, 7.568, -16.321], [6.741, 7.569, -16.312], [0.738, 9.437, -16.285], [4.748, 9.437, -16.284], [4.774, 5.679, -16.272], [0.763, 5.686, -16.272], [4.714, 1.973, -16.037], [2.756, 3.878, -15.99], [6.772, 3.881, -15.997], [0.705, 1.966, -16.03], [6.715, 11.406, -15.993], [2.71, 11.408, -15.992], [6.63, 2.025, -14.439], [2.625, 2.021, -14.433], [0.667, 10.984, -14.334], [4.677, 10.983, -14.333], [6.657, 9.297, -14.202], [2.645, 9.294, -14.205], [1.669, 6.911, -13.995], [5.679, 6.911, -13.99], [7.599, 5.441, -14.075], [3.59, 5.442, -14.075], [6.12, 2.791, -12.04], [2.11, 2.791, -12.038], [7.99, 10.037, -12.062], [3.98, 10.035, -12.062], [5.866, 8.508, -11.976], [1.855, 8.507, -11.977], [0.086, 4.192, -12.017], [4.095, 4.193, -12.017], [6.077, 7.067, -10.023], [2.067, 7.066, -10.024], [1.957, 1.406, -10.024], [5.967, 1.406, -10.025], [0.066, 5.643, -10.043], [4.076, 5.644, -10.043], [3.948, 11.36, -9.994], [7.957, 11.36, -9.994], [2.002, 2.843, -8.022], [6.012, 2.843, -8.022], [6.031, 8.494, -8.021], [2.021, 8.494, -8.021], [8.021, 4.257, -8.017], [4.011, 4.257, -8.017], [4.02, 9.909, -8.02], [0.011, 9.909, -8.02], [0.0, 0.0, -6.015], [6.015, 7.088, -6.015], [0.0, 5.671, -6.015], [6.015, 1.418, -6.015], [4.01, 0.0, -6.015], [2.005, 7.088, -6.015], [4.01, 5.671, -6.015], [2.005, 1.418, -6.015], [2.005, 2.835, -4.01], [0.0, 9.924, -4.01], [2.005, 8.506, -4.01], [0.0, 4.253, -4.01], [6.015, 2.835, -4.01], [4.01, 9.924, -4.01], [6.015, 8.506, -4.01], [4.01, 4.253, -4.01], [4.01, 5.671, -2.005], [2.005, 1.418, -2.005], [4.01, 11.341, -2.005], [2.005, 7.088, -2.005], [8.019, 5.671, -2.005], [6.015, 1.418, -2.005], [8.019, 11.341, -2.005], [6.015, 7.088, -2.005], [6.015, 8.506, 0.0], [4.01, 4.253, 0.0], [6.015, 2.835, 0.0], [4.01, 9.924, 0.0], [2.005, 8.506, 0.0], [0.0, 4.253, 0.0], [2.005, 2.835, 0.0], [0.0, 9.924, 0.0], [0.0, 0.0, 2.005], [6.015, 7.088, 2.005], [0.0, 5.671, 2.005], [6.015, 1.418, 2.005], [4.01, 0.0, 2.005], [2.005, 7.088, 2.005], [4.01, 5.671, 2.005], [2.005, 1.418, 2.005], [2.005, 2.835, 4.01], [0.0, 9.924, 4.01], [2.005, 8.506, 4.01], [0.0, 4.253, 4.01], [6.015, 2.835, 4.01], [4.01, 9.924, 4.01], [6.015, 8.506, 4.01], [4.01, 4.253, 4.01], [4.01, 5.671, 6.015], [2.005, 1.418, 6.015], [4.01, 0.0, 6.015], [2.005, 7.088, 6.015], [0.0, 5.671, 6.015], [6.015, 1.418, 6.015], [0.0, 0.0, 6.015], [6.015, 7.088, 6.015], [4.008, 9.919, 8.015], [8.01, 9.926, 8.017], [4.008, 4.259, 8.019], [-0.001, 4.265, 8.03], [2.0, 2.843, 8.015], [6.007, 2.841, 8.023], [6.014, 8.506, 8.018], [2.001, 8.514, 8.02], [3.977, 11.352, 10.01], [0.047, 5.748, 10.006], [7.968, 11.323, 10.042], [4.041, 5.629, 10.061], [1.96, 1.389, 9.988], [5.971, 1.418, 10.021], [6.02, 7.094, 10.024], [2.071, 7.108, 10.037], [2.106, 2.863, 11.923], [7.99, 4.236, 11.974], [6.049, 8.542, 12.003], [5.95, 2.864, 12.008], [4.025, 9.994, 12.07], [1.979, 8.544, 12.038], [8.026, 9.998, 12.092], [3.988, 4.373, 12.142], [7.056, 5.951, 13.685], [3.26, 5.948, 13.967], [0.379, 11.383, 14.041], [6.441, 1.653, 14.136], [5.127, 7.532, 14.15], [1.065, 7.331, 14.183], [2.35, 1.682, 14.146], [4.447, 11.089, 14.268], [0.527, 3.875, 14.45], [0.554, 9.404, 15.785], [4.531, 1.749, 15.88], [2.569, 3.738, 15.919], [4.568, 9.231, 15.94], [6.522, 3.782, 15.957], [2.508, 11.058, 15.953], [6.686, 7.559, 16.033], [0.491, 1.772, 16.063], [4.574, 5.441, 16.032], [6.52, 11.07, 16.053], [0.593, 5.671, 16.114], [2.576, 7.472, 16.142], [4.624, 7.263, 17.855], [4.483, 11.224, 17.832], [4.529, 3.677, 17.85], [0.549, 11.025, 17.847], [2.52, 1.776, 17.89], [0.548, 3.676, 17.877], [6.504, 1.796, 17.895], [0.552, 7.731, 17.91], [6.43, 9.335, 17.98], [6.678, 5.585, 17.99], [2.44, 5.586, 17.999], [2.653, 9.364, 17.99], [6.558, 3.658, 19.743], [6.524, 11.242, 19.737], [6.556, 7.456, 19.822], [2.531, 3.653, 19.75], [2.544, 11.244, 19.784], [2.56, 7.454, 19.802], [0.541, 5.601, 19.807], [0.527, 1.742, 19.782], [0.535, 9.374, 20.002], [4.549, 5.536, 19.896], [4.535, 1.784, 19.827], [4.546, 9.318, 19.803], [4.556, 7.448, 21.751], [4.539, 3.665, 21.715], [4.54, 11.243, 21.739], [0.551, 7.447, 21.762], [0.528, 3.664, 21.714], [0.529, 11.275, 21.74], [6.578, 5.516, 21.733], [6.558, 1.788, 21.72], [6.498, 9.378, 21.754], [2.52, 5.522, 21.731], [2.525, 1.8, 21.729], [2.602, 9.355, 21.758], [4.548, 5.513, 23.594], [4.545, 1.824, 23.606], [4.553, 9.349, 23.665], [0.536, 5.506, 23.612], [0.534, 1.836, 23.62], [0.543, 9.351, 23.622], [6.56, 7.43, 23.656], [6.542, 3.661, 23.725], [6.553, 11.262, 23.696], [2.55, 7.425, 23.665], [2.536, 3.666, 23.726], [2.542, 11.26, 23.69]]}}, {"contact_face": "(110)", "contact_strains_percent": [4.4, 3.5], "area_angstrom2": 45.5, "formula": "As26Ga26Pd32V8", "electron_barrier_eV": 0.79, "hole_barrier_eV": 0.44, "interface_energy_J_per_m2": 0.26, "k_mesh": [6, 4, 1], "largest_force_eV_per_angstrom": 0.054, "relaxation_settled": true, "thickest_mixed_layer_angstrom": 0.9, "contact_atoms": 40, "contact_atoms_over_3.6_angstrom_from_the_semiconductors": 22, "structure_from_the_learned_potential": {"lattice_angstrom": [[0.0, 5.671, 0.0], [-8.019, 0.0, 0.0], [-0.01, -0.006, 38.923]], "species": ["V", "Pd", "V", "Pd", "Pd", "Pd", "Pd", "Pd", "Pd", "Ga", "Pd", "Ga", "As", "As", "As", "As", "Ga", "Ga", "Ga", "Ga", "As", "As", "Ga", "As", "Ga", "As", "Ga", "As", "Ga", "As", "Ga", "As", "Ga", "As", "Ga", "As", "Ga", "As", "Ga", "As", "Ga", "As", "Ga", "As", "Ga", "As", "Ga", "As", "Ga", "As", "As", "As", "Ga", "Ga", "Ga", "Ga", "As", "As", "As", "As", "Ga", "Pd", "Ga", "Pd", "Pd", "Pd", "Pd", "Pd", "Pd", "V", "Pd", "V", "Pd", "Pd", "Pd", "Pd", "V", "V", "Pd", "Pd", "Pd", "Pd", "Pd", "Pd", "V", "V", "Pd", "Pd", "Pd", "Pd", "Pd", "Pd"], "cartesian_positions_angstrom": [[-6.009, 3.501, -15.646], [-6.009, 1.02, -15.668], [-1.997, 0.804, -15.533], [-1.998, 3.875, -15.353], [-4.485, 4.941, -14.137], [-7.535, 4.943, -14.137], [-3.834, 2.136, -14.024], [-0.163, 2.136, -14.024], [-1.999, 5.79, -13.136], [-6.007, 0.992, -13.134], [-6.011, 3.215, -12.227], [-2.001, 2.43, -12.161], [-3.756, 4.212, -11.967], [-0.244, 4.213, -11.968], [-6.011, 1.528, -10.243], [-2.002, 1.386, -9.946], [-4.043, 5.71, -9.962], [-7.982, 5.71, -9.963], [-6.013, 2.792, -8.06], [-2.003, 2.872, -7.998], [-4.04, 4.244, -8.012], [-7.986, 4.244, -8.012], [-4.01, 0.0, -6.015], [-6.015, 1.418, -6.015], [0.0, 0.0, -6.015], [-2.005, 1.418, -6.015], [-2.005, 2.835, -4.01], [-4.01, 4.253, -4.01], [-6.015, 2.835, -4.01], [0.0, 4.253, -4.01], [0.0, 0.0, -2.005], [-2.005, 1.418, -2.005], [-4.01, 0.0, -2.005], [-6.015, 1.418, -2.005], [-6.015, 2.835, 0.0], [0.0, 4.253, 0.0], [-2.005, 2.835, 0.0], [-4.01, 4.253, 0.0], [-4.01, 0.0, 2.005], [-6.015, 1.418, 2.005], [0.0, 0.0, 2.005], [-2.005, 1.418, 2.005], [-2.005, 2.835, 4.01], [-4.01, 4.253, 4.01], [-6.015, 2.835, 4.01], [0.0, 4.253, 4.01], [0.0, 0.0, 6.015], [-2.005, 1.418, 6.015], [-4.01, 0.0, 6.015], [-6.015, 1.418, 6.015], [-3.979, 4.242, 8.012], [-0.034, 4.242, 8.012], [-6.017, 2.874, 7.995], [-2.006, 2.79, 8.059], [-3.979, 5.708, 9.962], [-0.036, 5.708, 9.963], [-6.017, 1.387, 9.944], [-2.006, 1.524, 10.242], [-4.256, 4.209, 11.964], [-7.77, 4.209, 11.968], [-6.014, 2.427, 12.16], [-2.005, 3.206, 12.218], [-2.003, 0.985, 13.133], [-6.014, 5.787, 13.14], [-7.852, 2.13, 14.024], [-4.179, 2.131, 14.026], [-0.484, 4.933, 14.137], [-3.528, 4.933, 14.136], [-6.017, 3.871, 15.35], [-6.015, 0.814, 15.535], [-2.008, 1.022, 15.667], [-2.007, 3.501, 15.651], [-3.999, 5.124, 16.792], [-7.878, 2.313, 16.763], [-4.16, 2.314, 16.764], [-8.039, 5.121, 16.792], [-6.018, 3.784, 17.999], [-2.004, 0.889, 18.183], [-2.007, 3.665, 18.12], [-6.018, 0.82, 18.159], [-4.012, 2.271, 19.463], [-8.022, 5.101, 19.462], [-4.016, 5.099, 19.463], [-8.025, 2.269, 19.463], [-6.015, 0.892, 20.742], [-2.009, 3.775, 20.916], [-2.008, 0.817, 20.764], [-6.018, 3.66, 20.806], [-4.031, 5.119, 22.132], [-8.169, 2.31, 22.162], [-3.869, 2.308, 22.162], [-8.008, 5.118, 22.131]]}, "structure_relaxed_in_r2scan": {"lattice_angstrom": [[0.0, 5.671, 0.0], [-8.019, 0.0, 0.0], [0.002, -0.015, 38.854]], "species": ["V", "Pd", "V", "Pd", "Pd", "Pd", "Pd", "Pd", "Pd", "Ga", "Pd", "Ga", "As", "As", "As", "As", "Ga", "Ga", "Ga", "Ga", "As", "As", "Ga", "As", "Ga", "As", "Ga", "As", "Ga", "As", "Ga", "As", "Ga", "As", "Ga", "As", "Ga", "As", "Ga", "As", "Ga", "As", "Ga", "As", "Ga", "As", "Ga", "As", "Ga", "As", "As", "As", "Ga", "Ga", "Ga", "Ga", "As", "As", "As", "As", "Ga", "Pd", "Ga", "Pd", "Pd", "Pd", "Pd", "Pd", "Pd", "V", "Pd", "V", "Pd", "Pd", "Pd", "Pd", "V", "V", "Pd", "Pd", "Pd", "Pd", "Pd", "Pd", "V", "V", "Pd", "Pd", "Pd", "Pd", "Pd", "Pd"], "cartesian_positions_angstrom": [[-6.02, 3.576, -15.543], [-6.02, 1.014, -15.675], [-2.008, 0.885, -15.512], [-2.01, 3.836, -15.363], [-4.463, 4.983, -14.117], [-7.576, 4.984, -14.118], [-3.91, 2.177, -14.024], [-0.11, 2.177, -14.024], [-2.01, 5.827, -13.166], [-6.02, 1.003, -13.131], [-6.02, 3.262, -12.255], [-2.011, 2.424, -12.172], [-3.727, 4.209, -11.971], [-0.294, 4.208, -11.972], [-6.02, 1.521, -10.248], [-2.01, 1.362, -9.946], [-4.066, 5.692, -9.975], [-7.974, 5.692, -9.976], [-6.017, 2.786, -8.067], [-2.008, 2.859, -8.015], [-4.042, 4.238, -8.009], [-7.992, 4.238, -8.009], [-4.01, 0.0, -6.015], [-6.015, 1.418, -6.015], [0.0, 0.0, -6.015], [-2.005, 1.418, -6.015], [-2.005, 2.835, -4.01], [-4.01, 4.253, -4.01], [-6.015, 2.835, -4.01], [0.0, 4.253, -4.01], [0.0, 0.0, -2.005], [-2.005, 1.418, -2.005], [-4.01, 0.0, -2.005], [-6.015, 1.418, -2.005], [-6.015, 2.835, 0.0], [0.0, 4.253, 0.0], [-2.005, 2.835, 0.0], [-4.01, 4.253, 0.0], [-4.01, 0.0, 2.005], [-6.015, 1.418, 2.005], [0.0, 0.0, 2.005], [-2.005, 1.418, 2.005], [-2.005, 2.835, 4.01], [-4.01, 4.253, 4.01], [-6.015, 2.835, 4.01], [0.0, 4.253, 4.01], [0.0, 0.0, 6.015], [-2.005, 1.418, 6.015], [-4.01, 0.0, 6.015], [-6.015, 1.418, 6.015], [-3.981, 4.239, 8.014], [-0.03, 4.239, 8.014], [-6.015, 2.857, 8.02], [-2.005, 2.784, 8.072], [-3.96, 5.691, 9.986], [-0.051, 5.691, 9.986], [-6.016, 1.363, 9.958], [-2.006, 1.522, 10.258], [-4.298, 4.21, 11.99], [-7.732, 4.21, 11.99], [-6.016, 2.422, 12.188], [-2.006, 3.258, 12.274], [-2.006, 1.001, 13.156], [-6.015, 5.825, 13.185], [-7.912, 2.174, 14.048], [-4.118, 2.173, 14.048], [-0.448, 4.98, 14.141], [-3.563, 4.979, 14.141], [-6.016, 3.834, 15.389], [-6.016, 0.874, 15.536], [-2.006, 1.012, 15.7], [-2.007, 3.573, 15.567], [-4.007, 5.139, 16.79], [-7.893, 2.33, 16.766], [-4.14, 2.329, 16.766], [-8.027, 5.138, 16.791], [-6.016, 3.757, 18.006], [-2.006, 0.862, 18.168], [-2.007, 3.662, 18.079], [-6.017, 0.832, 18.136], [-4.009, 2.276, 19.442], [-8.02, 5.104, 19.441], [-4.014, 5.104, 19.441], [-8.025, 2.276, 19.441], [-6.016, 0.859, 20.715], [-2.008, 3.747, 20.877], [-2.008, 0.825, 20.747], [-6.017, 3.655, 20.802], [-4.016, 5.13, 22.091], [-8.149, 2.321, 22.116], [-3.886, 2.321, 22.116], [-8.02, 5.13, 22.09]]}}, {"contact_face": "(001)", "contact_strains_percent": [4.4, -1.6], "area_angstrom2": 91.0, "formula": "As59Ga61Pd68V18", "electron_barrier_eV": 0.53, "hole_barrier_eV": 0.7, "interface_energy_J_per_m2": 0.42, "rough_electron_barriers_at_the_semiconductors_upper_and_lower_faces_from_the_field_in_its_middle_eV": [0.68, 0.37], "k_mesh": [6, 2, 1], "largest_force_eV_per_angstrom": 0.068, "relaxation_settled": true, "thickest_mixed_layer_angstrom": 2.7, "contact_atoms": 86, "contact_atoms_over_3.6_angstrom_from_the_semiconductors": 44, "structure_from_the_learned_potential": {"lattice_angstrom": [[0.0, 5.671, 0.0], [-16.039, 0.0, 0.0], [-6.852, -0.043, 43.532]], "species": ["V", "V", "V", "Pd", "Pd", "V", "V", "Pd", "V", "Pd", "Pd", "Pd", "Pd", "Pd", "Pd", "Pd", "Pd", "Pd", "Pd", "Pd", "Pd", "Pd", "Pd", "Pd", "As", "As", "Ga", "Ga", "Ga", "Ga", "As", "As", "Pd", "Ga", "Ga", "As", "As", "As", "As", "Ga", "Ga", "As", "As", "Ga", "Ga", "Ga", "As", "As", "Ga", "Ga", "Ga", "Ga", "Ga", "As", "As", "As", "As", "Ga", "As", "Ga", "As", "Ga", "As", "Ga", "As", "Ga", "As", "Ga", "As", "Ga", "As", "Ga", "As", "Ga", "As", "Ga", "As", "Ga", "As", "Ga", "As", "Ga", "As", "Ga", "As", "Ga", "As", "Ga", "As", "Ga", "As", "Ga", "As", "Ga", "As", "Ga", "As", "Ga", "As", "Ga", "As", "Ga", "As", "Ga", "As", "Ga", "As", "Ga", "As", "Ga", "As", "Ga", "As", "As", "As", "As", "As", "Ga", "Ga", "Ga", "Ga", "Ga", "Ga", "Ga", "Ga", "As", "As", "As", "As", "As", "As", "Ga", "Ga", "As", "Ga", "Ga", "As", "Pd", "Pd", "Pd", "Ga", "Ga", "As", "Ga", "As", "Ga", "Pd", "Pd", "Pd", "Ga", "Pd", "Pd", "Pd", "Pd", "Pd", "Pd", "Pd", "As", "Pd", "Pd", "Pd", "Pd", "Pd", "Pd", "V", "V", "V", "V", "V", "V", "Pd", "Pd", "Pd", "Pd", "Pd", "Pd", "Pd", "Pd", "Pd", "Pd", "Pd", "Pd", "V", "Pd", "V", "Pd", "V", "Pd", "V", "Pd", "V", "Pd", "V", "Pd", "Pd", "Pd", "Pd", "Pd", "Pd", "Pd", "Pd", "Pd", "Pd", "Pd", "Pd", "Pd"], "cartesian_positions_angstrom": [[-4.01, 1.985, -18.087], [-14.678, 1.951, -18.025], [-9.361, 1.949, -18.036], [-1.369, 1.959, -18.033], [-6.644, 1.954, -18.042], [-1.35, 4.756, -18.034], [-6.662, 4.75, -18.043], [-4.01, 4.789, -18.027], [-12.016, 4.74, -17.978], [-14.639, 4.719, -17.912], [-9.4, 4.714, -17.921], [-12.019, 1.978, -17.837], [-0.04, 0.521, -16.164], [-7.972, 0.52, -16.169], [-0.039, 3.326, -16.134], [-7.972, 3.32, -16.136], [-2.68, 0.534, -16.15], [-5.336, 0.531, -16.151], [-5.337, 3.406, -16.127], [-2.679, 3.407, -16.127], [-13.403, 0.468, -15.967], [-10.648, 0.461, -15.977], [-10.639, 3.328, -15.819], [-13.406, 3.33, -15.819], [-1.431, 1.918, -14.536], [-6.579, 1.915, -14.536], [-4.005, 4.911, -14.487], [-9.01, 4.793, -14.428], [-15.04, 4.795, -14.425], [-12.021, 4.802, -14.252], [-13.25, 1.801, -13.908], [-10.774, 1.794, -13.908], [-4.005, 2.006, -13.926], [-1.952, 2.794, -12.168], [-6.055, 2.794, -12.168], [-4.004, 4.224, -12.139], [-8.097, 4.267, -12.146], [-15.942, 4.261, -12.145], [-12.02, 4.327, -11.845], [-13.978, 2.865, -11.788], [-10.061, 2.869, -11.789], [-6.032, 1.408, -10.122], [-1.978, 1.406, -10.123], [-4.006, 5.687, -10.074], [-16.031, 5.645, -10.072], [-8.017, 5.646, -10.07], [-14.054, 1.394, -9.904], [-9.993, 1.395, -9.906], [-12.024, 5.754, -9.888], [-6.003, 2.811, -8.052], [-2.011, 2.811, -8.052], [-14.063, 2.868, -7.962], [-9.99, 2.868, -7.962], [-4.007, 4.252, -8.068], [-0.028, 4.256, -8.045], [-7.987, 4.256, -8.044], [-12.026, 4.234, -7.989], [-12.029, 0.0, -6.015], [-14.034, 1.418, -6.015], [-8.019, 0.0, -6.015], [-10.024, 1.418, -6.015], [-4.01, 0.0, -6.015], [-6.015, 1.418, -6.015], [0.0, 0.0, -6.015], [-2.005, 1.418, -6.015], [-10.024, 2.835, -4.01], [-12.029, 4.253, -4.01], [-6.015, 2.835, -4.01], [-8.019, 4.253, -4.01], [-2.005, 2.835, -4.01], [-4.01, 4.253, -4.01], [-14.034, 2.835, -4.01], [0.0, 4.253, -4.01], [-8.019, 0.0, -2.005], [-10.024, 1.418, -2.005], [-4.01, 0.0, -2.005], [-6.015, 1.418, -2.005], [0.0, 0.0, -2.005], [-2.005, 1.418, -2.005], [-12.029, 0.0, -2.005], [-14.034, 1.418, -2.005], [-6.015, 2.835, 0.0], [-8.019, 4.253, 0.0], [-2.005, 2.835, 0.0], [-4.01, 4.253, 0.0], [-14.034, 2.835, 0.0], [0.0, 4.253, 0.0], [-10.024, 2.835, 0.0], [-12.029, 4.253, 0.0], [-4.01, 0.0, 2.005], [-6.015, 1.418, 2.005], [0.0, 0.0, 2.005], [-2.005, 1.418, 2.005], [-12.029, 0.0, 2.005], [-14.034, 1.418, 2.005], [-8.019, 0.0, 2.005], [-10.024, 1.418, 2.005], [-2.005, 2.835, 4.01], [-4.01, 4.253, 4.01], [-14.034, 2.835, 4.01], [0.0, 4.253, 4.01], [-10.024, 2.835, 4.01], [-12.029, 4.253, 4.01], [-6.015, 2.835, 4.01], [-8.019, 4.253, 4.01], [0.0, 0.0, 6.015], [-2.005, 1.418, 6.015], [-12.029, 0.0, 6.015], [-14.034, 1.418, 6.015], [-8.019, 0.0, 6.015], [-10.024, 1.418, 6.015], [-4.01, 0.0, 6.015], [-6.015, 1.418, 6.015], [-8.005, 4.233, 7.993], [-12.036, 4.233, 8.002], [-3.999, 4.232, 8.008], [-0.029, 4.286, 8.068], [-10.006, 2.835, 8.011], [-6.002, 2.821, 8.017], [-14.073, 2.856, 8.025], [-2.01, 2.814, 8.048], [-12.017, 5.739, 9.918], [-7.953, 5.629, 9.987], [-4.04, 5.6, 10.026], [-0.057, 5.734, 10.086], [-9.978, 1.377, 9.996], [-5.979, 1.388, 10.009], [-14.045, 1.43, 10.051], [-2.084, 1.45, 10.114], [-11.971, 4.323, 11.891], [-7.977, 4.067, 11.948], [-10.034, 2.737, 12.008], [-13.984, 2.852, 12.046], [-0.018, 4.228, 12.08], [-2.193, 2.992, 12.076], [-5.856, 2.653, 12.114], [-4.181, 4.485, 12.2], [-4.969, 0.731, 13.694], [-7.661, 2.117, 13.797], [-13.667, 4.892, 13.826], [-7.316, 5.33, 13.913], [-11.072, 4.878, 14.154], [-2.753, 1.871, 14.266], [-10.377, 1.849, 14.274], [-13.669, 1.824, 14.36], [-0.216, 4.793, 14.452], [-9.188, 5.748, 15.632], [-12.166, 3.328, 15.83], [-4.419, 3.058, 15.866], [-4.121, 5.685, 15.937], [-7.068, 3.742, 15.976], [-12.11, 0.581, 15.943], [-1.629, 0.441, 15.958], [-1.638, 3.29, 15.996], [-6.472, 0.92, 16.024], [-14.924, 3.289, 15.99], [-14.907, 0.509, 16.067], [-9.501, 3.25, 16.255], [-10.827, 4.776, 17.801], [-8.187, 1.849, 17.846], [-5.438, 4.748, 17.876], [-2.954, 1.803, 17.868], [-0.222, 4.709, 17.851], [-13.494, 1.948, 17.871], [-0.205, 1.905, 17.925], [-13.525, 4.707, 17.924], [-10.886, 1.865, 17.972], [-2.821, 4.556, 18.012], [-5.491, 2.0, 18.052], [-8.095, 4.85, 18.055], [-9.502, 3.345, 19.795], [-9.521, 0.501, 19.814], [-6.83, 0.506, 19.837], [-6.828, 3.327, 19.83], [-14.877, 3.31, 19.784], [-14.876, 0.476, 19.748], [-12.199, 0.465, 19.79], [-12.182, 3.336, 19.778], [-4.16, 3.308, 19.883], [-4.174, 0.463, 19.868], [-1.511, 0.45, 19.793], [-1.508, 3.265, 19.829], [-13.545, 1.892, 21.698], [-10.865, 1.918, 21.691], [-10.857, 4.746, 21.692], [-8.162, 4.75, 21.726], [-2.827, 1.855, 21.762], [-0.159, 1.858, 21.725], [-0.166, 4.734, 21.73], [-13.562, 4.739, 21.695], [-8.178, 1.912, 21.732], [-5.503, 1.886, 21.773], [-5.491, 4.744, 21.776], [-2.813, 4.736, 21.765], [-12.198, 3.33, 23.583], [-12.198, 0.486, 23.584], [-9.522, 0.495, 23.596], [-9.522, 3.332, 23.592], [-1.502, 3.282, 23.658], [-1.504, 0.477, 23.699], [-14.88, 0.455, 23.658], [-14.878, 3.317, 23.627], [-6.834, 3.327, 23.652], [-6.832, 0.464, 23.679], [-4.157, 0.474, 23.705], [-4.156, 3.298, 23.67]]}, "structure_relaxed_in_r2scan": {"lattice_angstrom": [[0.0, 5.671, 0.0], [-16.039, 0.0, 0.0], [-6.852, -0.036, 43.495]], "species": ["V", "V", "V", "Pd", "Pd", "V", "V", "Pd", "V", "Pd", "Pd", "Pd", "Pd", "Pd", "Pd", "Pd", "Pd", "Pd", "Pd", "Pd", "Pd", "Pd", "Pd", "Pd", "As", "As", "Ga", "Ga", "Ga", "Ga", "As", "As", "Pd", "Ga", "Ga", "As", "As", "As", "As", "Ga", "Ga", "As", "As", "Ga", "Ga", "Ga", "As", "As", "Ga", "Ga", "Ga", "Ga", "Ga", "As", "As", "As", "As", "Ga", "As", "Ga", "As", "Ga", "As", "Ga", "As", "Ga", "As", "Ga", "As", "Ga", "As", "Ga", "As", "Ga", "As", "Ga", "As", "Ga", "As", "Ga", "As", "Ga", "As", "Ga", "As", "Ga", "As", "Ga", "As", "Ga", "As", "Ga", "As", "Ga", "As", "Ga", "As", "Ga", "As", "Ga", "As", "Ga", "As", "Ga", "As", "Ga", "As", "Ga", "As", "Ga", "As", "Ga", "As", "As", "As", "As", "As", "Ga", "Ga", "Ga", "Ga", "Ga", "Ga", "Ga", "Ga", "As", "As", "As", "As", "As", "As", "Ga", "Ga", "As", "Ga", "Ga", "As", "Pd", "Pd", "Pd", "Ga", "Ga", "As", "Ga", "As", "Ga", "Pd", "Pd", "Pd", "Ga", "Pd", "Pd", "Pd", "Pd", "Pd", "Pd", "Pd", "As", "Pd", "Pd", "Pd", "Pd", "Pd", "Pd", "V", "V", "V", "V", "V", "V", "Pd", "Pd", "Pd", "Pd", "Pd", "Pd", "Pd", "Pd", "Pd", "Pd", "Pd", "Pd", "V", "Pd", "V", "Pd", "V", "Pd", "V", "Pd", "V", "Pd", "V", "Pd", "Pd", "Pd", "Pd", "Pd", "Pd", "Pd", "Pd", "Pd", "Pd", "Pd", "Pd", "Pd"], "cartesian_positions_angstrom": [[-4.009, 1.956, -18.085], [-14.686, 1.922, -18.021], [-9.35, 1.915, -18.027], [-1.366, 1.951, -18.022], [-6.642, 1.946, -18.031], [-1.356, 4.773, -18.024], [-6.654, 4.764, -18.029], [-4.007, 4.799, -17.994], [-12.014, 4.746, -17.978], [-14.635, 4.714, -17.892], [-9.404, 4.701, -17.898], [-12.021, 1.97, -17.85], [-0.044, 0.524, -16.152], [-7.961, 0.516, -16.157], [-0.048, 3.329, -16.129], [-7.956, 3.322, -16.13], [-2.677, 0.549, -16.12], [-5.333, 0.547, -16.121], [-5.328, 3.387, -16.112], [-2.68, 3.392, -16.111], [-13.402, 0.458, -15.935], [-10.641, 0.456, -15.942], [-10.631, 3.313, -15.834], [-13.412, 3.315, -15.831], [-1.394, 1.925, -14.548], [-6.616, 1.92, -14.547], [-4.005, 4.894, -14.506], [-9.003, 4.778, -14.447], [-15.04, 4.782, -14.445], [-12.019, 4.778, -14.256], [-13.234, 1.809, -13.879], [-10.801, 1.807, -13.881], [-4.005, 1.968, -13.88], [-1.952, 2.799, -12.195], [-6.053, 2.798, -12.195], [-4.003, 4.239, -12.137], [-8.1, 4.274, -12.137], [-15.941, 4.274, -12.137], [-12.02, 4.327, -11.826], [-13.981, 2.879, -11.775], [-10.059, 2.88, -11.776], [-6.032, 1.428, -10.126], [-1.976, 1.427, -10.126], [-4.004, 5.705, -10.094], [-16.032, 5.652, -10.079], [-8.014, 5.652, -10.079], [-14.054, 1.399, -9.894], [-9.992, 1.4, -9.895], [-12.023, 5.757, -9.891], [-6.003, 2.817, -8.059], [-2.01, 2.817, -8.06], [-14.062, 2.869, -7.963], [-9.99, 2.869, -7.963], [-4.006, 4.263, -8.074], [-0.026, 4.265, -8.041], [-7.987, 4.265, -8.041], [-12.026, 4.238, -7.984], [-12.029, 0.0, -6.015], [-14.034, 1.418, -6.015], [-8.019, 0.0, -6.015], [-10.024, 1.418, -6.015], [-4.01, 0.0, -6.015], [-6.015, 1.418, -6.015], [0.0, 0.0, -6.015], [-2.005, 1.418, -6.015], [-10.024, 2.835, -4.01], [-12.029, 4.253, -4.01], [-6.015, 2.835, -4.01], [-8.019, 4.253, -4.01], [-2.005, 2.835, -4.01], [-4.01, 4.253, -4.01], [-14.034, 2.835, -4.01], [0.0, 4.253, -4.01], [-8.019, 0.0, -2.005], [-10.024, 1.418, -2.005], [-4.01, 0.0, -2.005], [-6.015, 1.418, -2.005], [0.0, 0.0, -2.005], [-2.005, 1.418, -2.005], [-12.029, 0.0, -2.005], [-14.034, 1.418, -2.005], [-6.015, 2.835, 0.0], [-8.019, 4.253, 0.0], [-2.005, 2.835, 0.0], [-4.01, 4.253, 0.0], [-14.034, 2.835, 0.0], [0.0, 4.253, 0.0], [-10.024, 2.835, 0.0], [-12.029, 4.253, 0.0], [-4.01, 0.0, 2.005], [-6.015, 1.418, 2.005], [0.0, 0.0, 2.005], [-2.005, 1.418, 2.005], [-12.029, 0.0, 2.005], [-14.034, 1.418, 2.005], [-8.019, 0.0, 2.005], [-10.024, 1.418, 2.005], [-2.005, 2.835, 4.01], [-4.01, 4.253, 4.01], [-14.034, 2.835, 4.01], [0.0, 4.253, 4.01], [-10.024, 2.835, 4.01], [-12.029, 4.253, 4.01], [-6.015, 2.835, 4.01], [-8.019, 4.253, 4.01], [0.0, 0.0, 6.015], [-2.005, 1.418, 6.015], [-12.029, 0.0, 6.015], [-14.034, 1.418, 6.015], [-8.019, 0.0, 6.015], [-10.024, 1.418, 6.015], [-4.01, 0.0, 6.015], [-6.015, 1.418, 6.015], [-8.011, 4.235, 7.987], [-12.039, 4.236, 7.994], [-4.0, 4.233, 8.001], [-0.028, 4.286, 8.066], [-10.012, 2.835, 8.024], [-6.006, 2.827, 8.018], [-14.071, 2.856, 8.032], [-2.01, 2.814, 8.052], [-12.021, 5.726, 9.929], [-7.971, 5.643, 9.979], [-4.039, 5.592, 10.033], [-0.055, 5.728, 10.098], [-9.991, 1.383, 10.005], [-5.983, 1.384, 9.983], [-14.046, 1.422, 10.049], [-2.084, 1.445, 10.111], [-11.959, 4.288, 11.875], [-7.969, 4.078, 11.908], [-10.014, 2.733, 12.05], [-13.989, 2.844, 12.049], [-0.024, 4.216, 12.075], [-2.197, 2.966, 12.098], [-5.857, 2.662, 12.093], [-4.17, 4.469, 12.192], [-4.993, 0.687, 13.674], [-7.633, 2.074, 13.754], [-13.662, 4.938, 13.754], [-7.355, 5.307, 13.91], [-11.064, 4.932, 14.133], [-2.774, 1.877, 14.297], [-10.328, 1.898, 14.362], [-13.673, 1.876, 14.397], [-0.215, 4.77, 14.458], [-9.19, 5.741, 15.66], [-12.152, 3.347, 15.809], [-4.369, 3.105, 15.877], [-4.121, 5.723, 15.961], [-7.062, 3.723, 15.907], [-12.128, 0.578, 15.926], [-1.615, 0.443, 15.956], [-1.6, 3.274, 16.007], [-6.46, 0.934, 15.998], [-14.892, 3.325, 16.003], [-14.907, 0.517, 16.04], [-9.485, 3.29, 16.361], [-10.864, 4.798, 17.824], [-8.189, 1.81, 17.83], [-5.438, 4.728, 17.857], [-2.987, 1.789, 17.843], [-0.209, 4.717, 17.848], [-13.481, 1.961, 17.869], [-0.19, 1.878, 17.92], [-13.536, 4.745, 17.94], [-10.908, 1.84, 17.967], [-2.769, 4.6, 18.03], [-5.527, 1.993, 18.038], [-8.076, 4.829, 18.051], [-9.5, 3.332, 19.766], [-9.519, 0.5, 19.806], [-6.828, 0.506, 19.816], [-6.818, 3.32, 19.808], [-14.879, 3.304, 19.771], [-14.875, 0.49, 19.736], [-12.202, 0.482, 19.799], [-12.189, 3.342, 19.776], [-4.154, 3.307, 19.841], [-4.178, 0.452, 19.844], [-1.51, 0.464, 19.777], [-1.507, 3.257, 19.791], [-13.541, 1.905, 21.694], [-10.861, 1.928, 21.69], [-10.85, 4.741, 21.67], [-8.156, 4.74, 21.709], [-2.834, 1.864, 21.75], [-0.162, 1.855, 21.717], [-0.166, 4.728, 21.706], [-13.572, 4.739, 21.688], [-8.178, 1.924, 21.713], [-5.496, 1.889, 21.758], [-5.492, 4.738, 21.749], [-2.806, 4.73, 21.743], [-12.195, 3.341, 23.585], [-12.197, 0.486, 23.574], [-9.52, 0.494, 23.586], [-9.522, 3.343, 23.594], [-1.503, 3.284, 23.655], [-1.505, 0.468, 23.695], [-14.885, 0.452, 23.661], [-14.882, 3.315, 23.631], [-6.831, 3.328, 23.652], [-6.825, 0.46, 23.672], [-4.156, 0.47, 23.695], [-4.156, 3.302, 23.668]]}}], "notes_on_the_results": {"notes": ["the chemical potentials given are in the middle of the range that the two crystals allow; the search could add or remove atoms at those, as if from a reservoir, and the interface energy includes what that gained; had the two crystals been their only source, with pure elements left over, the same cells would give about 0.6 J/m², or less if those elements reacted in turn", "in 3 of its 4 cells the two crystals have mixed, so the interface isn't abrupt: the barrier there is that of the mixed layer found, and not of the contact's own crystal and face, and the interface energy includes the heat of that reaction, as far as this thin cell and short search let it go", "the calculated gap is 0.2 to 0.4 eV narrower than the measured one"]}, "run_times": ["structure search with the learned potential PET-MAD, 4 runs (92 to 207 atoms): 403 to 1,107 s each on 16 vCPUs (AMD EPYC).", "r²SCAN relaxation in our DFT code, 3 runs (196 to 207 atoms): 243 to 354 s each on 60 vCPUs (AMD EPYC).", "r²SCAN single point in our DFT code (196 atoms): 560 s on 60 vCPUs (AMD EPYC).", "r²SCAN single point in our DFT code, 2 runs (206 to 207 atoms): 286 to 302 s each on 60 vCPUs (AMD EPYC).", "r²SCAN relaxation in our DFT code (92 atoms): 89 s on 16 vCPUs (AMD EPYC).", "r²SCAN single point in our DFT code (92 atoms): 302 s on 16 vCPUs (AMD EPYC)."]}